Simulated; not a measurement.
{"formula": "Zr3AlC", "space_group": "Cmcm", "property": "surface energy and work function", "of": {"face": "(0 1 0)", "termination": "half a plane of Al, with 2 Zr at 1.41 Å beneath it as cut"}, "method": {"name": "r²SCAN on a slab", "program": "dft", "known_error": "In our r²SCAN tests, work functions were 0.2 eV too low on average and up to 0.7 (37 faces of 16 crystals), and five elements' mean surface energies within 21% of measurement; compounds' are untested."}, "notes": ["The surface stress is rough: in our test on one face of a metal, it went from 0.8 to 1.9 N/m with the mesh and the thickness.", "The cut leaves half of one plane on each side, and a face that ends in a whole plane can have very different values.", "The cut breaks 32.1 Zr–Al (2.93 to 3.44 Å) and 12.8 Zr–Zr (3.41 Å) bonds per nm², for the two new faces together.", "The slab is bare and stoichiometric. A learned potential (PET-OMat) chose its cut and starting positions, from which r²SCAN relaxed it. A reconstruction may have been missed, and no other thickness was tried."], "structure": {"cell": {"a": 3.409, "b": 11.671, "c": 9.15}, "sites": [["Zr", "4c", 0, 0.0439, 0.25], ["Zr", "8f", 0, 0.3722, 0.0419], ["Al", "4c", 0, 0.7491, 0.25], ["C", "4a", 0, 0, 0]], "relaxed_in": "r²SCAN", "starting_structure": "a calculated one from the Alexandria database", "slab": {"atoms": 30, "thickness_A": 17.5, "surface_cell": {"a": 3.41, "b": 9.15, "gamma": 90.0}}}, "values": {"surface_energy_J_per_m2": 1.84, "work_function_eV": 3.82, "tensile_surface_stress_averaged_over_directions_N_per_m": 2.2, "outer_atoms_move_out_from_slab_middle_A": {"Al": -0.2}}, "ground_state": {"method": "r²SCAN", "program": "dft", "energy_above_hull_meV_per_atom": 2, "magnetic_order": "none"}, "notes_on_the_results": {"notes": ["Another cut of this face gives 1.96 J/m², as the mean of its two sides."]}, "run_times": {"this_property": ["The learned potential PET-OMat, first guess at the structure, which DFT may not use (10 atoms): 7 s on 4 vCPUs (Intel Xeon).", "The learned potential PET-OMat, screening and relaxations of candidate slabs, 3 runs (at most 112 atoms): from 36 s (1 face) to 2.8 min (14 faces) on 16 vCPUs, summing to 4.1 min.", "r²SCAN relaxation in a fixed cell, 2 runs (cell with vacuum): 48 s (30 atoms, 33 k-points, 6 steps) and 56 s (20 atoms, 66 k-points, 5 steps) on 16 vCPUs.", "r²SCAN single point, 2 runs (cell with vacuum): 50 s (30 atoms, 64 k-points) and 55 s (20 atoms, 144 k-points) on 16 vCPUs (AMD EPYC).", "r²SCAN single point, 5 runs: from 43 s (10 atoms, 1,152 k-points) to 3.8 min (30 atoms, 96 k-points, cell with vacuum) on 4 vCPUs, summing to 9.7 min.", "r²SCAN relaxation in a fixed cell, 2 runs (30 atoms, 44 k-points, cell with vacuum): 1.9 min (4 steps) and 3.1 min (5 steps) on 4 vCPUs (Intel Xeon).", "Together these used 3.0 vCPU-hours.", "These runs were for 4 cuts of its faces together."]}}